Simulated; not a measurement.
{"formula": "Sr2Ni4SbAs3", "space_group": "P-4m2", "property": "Mössbauer parameters", "of": {"nucleus": "121Sb"}, "method": {"name": "r²SCAN", "program": "dft", "known_error": "In our tests its isomer shifts missed 16 measured ones by 0.5 mm/s on average, and its quadrupole couplings missed 83 measured ones of various elements, three of them Sb's, by 10% in the median."}, "notes": ["The parameters are for atoms at rest. Velocities are for the γ ray of 37.13 keV. The coupling is eQVzz, for the ground level's tabulated quadrupole moment Q of −543 mb (Stone, IAEA, INDC(NDS)-0833, 2021).", "The isomer shift is against InSb, from the density at the nucleus by a straight line that is fitted to the measured shifts of 16 sites. In our tests that line put InSb itself at +0.47 mm/s, and not at zero. How well it ranks similar crystals hasn't been tested.", "Spin–orbit coupling is left out, which can move the gradients at and beside Sb. In our tests it moved some heavy elements' by next to nothing, and Bi's in Bi₂Se₃ by over half."], "structure": {"cell": {"a": 4.289, "c": 9.808}, "sites": [["Sr", "2g", 0, 0.5, 0.2383], ["Ni", "1a", 0, 0, 0], ["Ni", "1b", 0.5, 0.5, 0], ["Ni", "2g", 0, 0.5, 0.6312], ["Sb", "1c", 0.5, 0.5, 0.5], ["As", "1d", 0, 0, 0.5], ["As", "2g", 0, 0.5, 0.8786]], "relaxed_in": "r²SCAN", "starting_structure": "a calculated one from the Alexandria database"}, "values": {"sites": {"Sb": {"isomer_shift_mm_per_s": 0.3, "quadrupole_coupling_mm_per_s": 10.46, "Vzz_1e21_V_per_m2": -23.8, "asymmetry": 0, "Vzz_axis": "along c"}}}, "ground_state": {"method": "r²SCAN", "program": "dft", "energy_above_hull_meV_per_atom": 69, "magnetic_order": "none"}, "notes_on_the_results": {"notes": ["By Löwdin's projections, Sb's valence shell holds 1.55 s and 3.43 p electrons, of which the p orbital along the axis of Vzz holds 1.32 electrons, and the two across it 1.06 each on average. These counts move charge from anions to cations, so they compare only between sites with like neighbours, and to about 0.03 electron. In our tests such counts followed large changes of a gradient, but not always those of about 10%. In a few test crystals an s electron was worth about −19 mm/s of shift, and a p electron +1."]}, "run_times": {"this_property": ["r²SCAN single point with electric field gradients (10 atoms, 2,250 k-points): 46 s on 16 vCPUs (Intel Xeon).", "r²SCAN single point with electric field gradients (10 atoms, 1,024 k-points): 2.3 min on 4 vCPUs (Intel Xeon).", "r²SCAN single point (10 atoms, 486 k-points): 1.8 min on 4 vCPUs (Intel Xeon).", "Together these used 29 vCPU-minutes."]}}